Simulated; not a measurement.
{"material": "amorphous SiO₂/largely crystalline HfO₂ with an oxide layer of 75% Gd and 25% Ge", "family": "dipole layers between amorphous silica and largely crystalline hafnia", "design": {"dopant": "Ge", "codopant": "Gd", "share": 75}, "added_cations_1e14_per_cm2": {"Gd": 5.44, "Ge": 1.81}, "method": "Learned potentials made this structure. NEP89 quenched the two films, and PET-MAD relaxed them, and then, with every mass set to 25 u, melted the middle of the stack at 5000 K, held it at 3200 K for 4.5 ps, cooled it to 1400 K in 9 ps and then to 100 K, and relaxed it. r²SCAN in VASP at 420 eV (PAW, Γ point, dipole correction) then relaxed it for up to 12 steps, towards 0.12 eV/Å. Atoms tagged 0 stayed where the potentials put them, and those tagged 2 moved as one body. A threshold shift is the vacuum step of a blank, which is the same stack with a layer of HfO₂, less this stack's. The learned potential is poor for open 4f shells, so it melted Y in place of Gd, and only the DFT relaxation tells the two apart. There Gd is trivalent, with its 4f electrons held in the core, so their levels are left out of the gap. Our DFT code has no PAW file of Eu, Gd or Yb with 4f in the core, so VASP calculated these cells. The undoped ones are our DFT code's.", "check_against_measurements": "This method missed its check: for six elements, differences between mean shifts were 0.32 V off, where 0.25 was allowed and predicting no change gives 0.44. That supports a large change's direction, and not its size. The other quantities are unchecked. Measured with Gd alone, in other stacks: about −0.35 V from a cap of unknown dose, though +0.11 V without the gate's silicon overlayer (Caraveo-Frescas et al., Applied Physics Letters, 2012). No measured shift was compared for Ge.", "limits": "There is no silicon channel, gate metal or fixed charge, and the layer was put at the interface by hand. The potentials have no explicit long-range electrostatics. PET-MAD's energies favour large dipoles more than r²SCAN's do, so it probably exaggerates differences between layers. The slab's free faces can set its gap. The melt's height is fixed by an assumed volume for each oxide, which the added thickness mostly repeats.", "note": "This is one small glass. Its step scatters from glass to glass by 0.6 to 1.2 V, depending on the layer, so only the mean of many is a prediction. A state's shares are of its weight inside VASP's PAW spheres, and another division would give other shares.", "zero_of_the_shifts": "The blank only adds HfO₂ to HfO₂, which should shift nothing, yet its vacuum step lies 0.26 ± 0.05 V from that of the stack with no layer, for an unknown cause. So the zero of these shifts is unsure by about that much, and those from the blank were mostly more negative than the measured ones.", "threshold_shift_of_all_cells_V": {"mean": -0.382, "standard_error": 0.074, "cells": 127, "mean_from_the_stack_with_no_layer": -0.122}, "r2SCAN": {"vacuum_step_hafnia_less_silica_eV": -0.343, "slab_gap_eV": 3.648, "highest_filled_state_shares": {"O": 0.94, "Si": 0.0, "Hf": 0.06, "Ge": 0.0, "Gd": 0.0}, "lowest_empty_state_shares": {"O": 0.47, "Si": 0.06, "Hf": 0.01, "Ge": 0.27, "Gd": 0.18}, "threshold_shift_V": -1.25, "largest_force_left_eV_per_angstrom": 0.179, "dopants": {"Gd": {"effective_coordination_number": 5.19, "oxygen_bond_angstrom": 2.269, "share_of_its_oxygens_on_Si": 0.32, "share_of_its_oxygens_on_Hf": 0.64}, "Ge": {"effective_coordination_number": 3.96, "oxygen_bond_angstrom": 1.749, "share_of_its_oxygens_on_Si": 0.43, "share_of_its_oxygens_on_Hf": 0.0}}, "Si_O_Si_bridges": 42, "oxygens_on_one_Si": 12, "O_O_bonds": 0}, "structure_from_the_learned_potentials": {"cell_angstrom": [10.5, 10.5, 29.0], "elements": "O O O Si O Si O Si O O O Si Si O Si O Si O O Si O O O Si Si O O O Si Si O Si O Si O Si O Si O Si O O Si O Si O O O O Si O O O O O O O O O O Si O Si O Si O O O O O Si O O O O O Hf O Hf Hf Hf Hf O O O O Hf O O Hf O O Hf O O Hf O O Hf O O O Hf O O O O Hf O Hf Hf O O O Hf O Hf O Hf O Hf O O Hf O O O O O O O O O O Hf Hf O Hf O Hf O O Hf O Ge O O O O O O Gd Gd O Gd O Gd O O O Gd O Ge Gd O", "tags": "000101100101110000010110110111000110101010011011010010101100001101010001111121112211212122222212221121112121221222111212111222212112112122122112111111111111111111111", "positions_angstrom": [[5.747, 2.725, 7.471], [1.735, 3.892, 5.502], [0.318, 4.396, 7.648], [6.436, 2.896, 8.885], [6.294, 5.914, 7.331], [4.972, 3.408, 11.453], [1.767, 6.21, 8.918], [0.259, 4.372, 6.021], [9.318, 0.576, 5.24], [8.453, 8.243, 10.288], [5.131, 6.697, 5.235], [1.473, 2.523, 14.513], [0.659, 5.025, 9.134], [1.453, 5.404, 12.338], [8.843, 1.992, 5.9], [10.344, 5.91, 5.618], [7.461, 5.685, 8.433], [9.013, 8.357, 5.88], [1.593, 8.544, 7.604], [6.848, 7.93, 10.354], [6.5, 4.325, 5.28], [5.827, 8.882, 9.502], [1.423, 2.752, 12.836], [5.953, 2.95, 5.882], [1.773, 7.838, 9.056], [5.966, 4.504, 12.121], [3.918, 0.04, 8.467], [9.887, 5.811, 9.891], [8.852, 5.248, 15.155], [4.345, 8.972, 8.799], [9.634, 3.344, 5.411], [9.035, 6.769, 6.082], [1.346, 0.962, 8.273], [0.344, 6.218, 13.181], [7.36, 5.169, 14.506], [6.416, 5.857, 5.701], [4.813, 6.095, 15.614], [2.049, 9.017, 6.122], [7.17, 1.544, 9.353], [10.226, 0.905, 8.304], [6.897, 6.394, 9.789], [4.352, 7.884, 7.574], [3.193, 3.701, 6.23], [0.539, 8.209, 10.037], [9.787, 7.341, 10.554], [0.735, 9.336, 5.264], [3.146, 8.383, 9.744], [5.264, 1.971, 12.145], [9.304, 1.963, 7.47], [8.363, 1.412, 10.461], [8.743, 6.346, 7.655], [9.842, 10.011, 7.577], [9.841, 7.01, 12.147], [4.4, 3.028, 5.317], [7.731, 0.437, 11.622], [3.531, 5.275, 6.711], [5.234, 3.314, 9.876], [9.065, 6.686, 15.838], [7.236, 1.981, 5.565], [2.794, 10.474, 6.229], [9.833, 9.723, 5.977], [7.792, 6.409, 5.127], [1.844, 3.928, 11.773], [8.671, 2.859, 11.052], [3.943, 6.858, 6.337], [9.716, 0.816, 9.825], [7.516, 4.09, 8.75], [0.883, 7.108, 14.345], [2.828, 7.73, 5.524], [3.059, 2.506, 7.352], [2.815, 0.906, 7.582], [6.314, 7.9, 11.892], [9.333, 0.512, 19.738], [2.215, 6.55, 16.688], [0.387, 3.182, 18.165], [9.284, 0.082, 16.735], [0.455, 5.655, 23.443], [10.455, 8.388, 18.06], [9.178, 4.338, 18.417], [0.459, 1.809, 19.618], [2.206, 8.319, 22.338], [7.454, 5.655, 23.443], [2.195, 2.627, 20.253], [9.222, 3.013, 20.197], [7.455, 6.908, 21.859], [6.01, 1.806, 15.942], [9.204, 8.318, 22.341], [5.824, 2.792, 20.175], [7.452, 4.184, 22.055], [5.701, 3.068, 22.345], [0.453, 9.434, 22.055], [9.202, 4.507, 23.87], [7.455, 0.403, 23.449], [7.452, 1.657, 21.867], [9.174, 5.681, 19.999], [0.454, 0.402, 23.449], [5.709, 9.756, 23.87], [2.204, 4.505, 23.872], [0.479, 7.342, 16.377], [3.635, 2.885, 17.432], [7.457, 9.436, 22.052], [5.76, 5.686, 20.078], [7.367, 6.71, 19.746], [1.527, 9.086, 15.943], [5.699, 1.7, 23.821], [7.253, 8.219, 18.112], [2.202, 6.948, 23.81], [0.237, 7.041, 19.664], [5.704, 6.95, 23.813], [3.953, 5.655, 23.441], [4.304, 1.227, 16.486], [3.95, 4.182, 22.053], [9.202, 9.754, 23.873], [9.206, 1.698, 23.821], [0.789, 0.348, 16.364], [9.094, 8.235, 20.178], [5.382, 9.435, 18.526], [2.201, 1.695, 23.824], [8.828, 9.556, 18.493], [5.701, 4.51, 23.867], [3.98, 2.74, 19.392], [4.744, 9.716, 16.542], [4.554, 7.578, 17.985], [2.202, 3.065, 22.348], [0.454, 6.907, 21.858], [3.954, 6.908, 21.858], [2.206, 9.753, 23.868], [5.632, 8.316, 20.225], [9.206, 6.948, 23.815], [7.942, 2.692, 18.025], [2.163, 7.585, 20.082], [0.454, 1.655, 21.866], [3.35, 4.799, 19.132], [4.392, 0.769, 18.605], [9.202, 3.067, 22.347], [4.036, 6.573, 19.709], [3.951, 1.656, 21.866], [5.707, 8.319, 22.339], [0.22, 5.809, 17.986], [3.956, 0.402, 23.448], [3.958, 9.435, 22.054], [7.549, 5.536, 18.035], [7.557, 1.783, 19.734], [0.454, 4.182, 22.056], [6.712, 1.238, 12.813], [2.507, 1.349, 15.238], [9.117, 4.055, 16.177], [0.077, 1.786, 15.01], [1.21, 3.915, 10.239], [1.278, 0.643, 18.206], [7.018, 0.127, 18.736], [2.054, 4.457, 17.258], [6.683, 6.78, 16.509], [4.27, 8.078, 13.64], [5.388, 6.038, 13.656], [6.76, 7.78, 14.504], [8.118, 4.187, 12.491], [3.468, 3.921, 11.712], [9.803, 5.05, 13.789], [7.688, 2.374, 13.694], [3.576, 7.958, 15.844], [6.047, 10.451, 13.766], [5.861, 8.777, 13.424], [8.171, 1.99, 15.954], [1.817, 3.923, 15.167]]}, "structure_after_r2SCAN": {"cell_angstrom": [10.5, 10.5, 29.0], "elements": "O O O Si O Si O Si O O O Si Si O Si O Si O O Si O O O Si Si O O O Si Si O Si O Si O Si O Si O Si O O Si O Si O O O O Si O O O O O O O O O O Si O Si O Si O O O O O Si O O O O O Hf O Hf Hf Hf Hf O O O O Hf O O Hf O O Hf O O Hf O O Hf O O O Hf O O O O Hf O Hf Hf O O O Hf O Hf O Hf O Hf O O Hf O O O O O O O O O O Hf Hf O Hf O Hf O O Hf O Ge O O O O O O Gd Gd O Gd O Gd O O O Gd O Ge Gd O", "tags": "000101100101110000010110110111000110101010011011010010101100001101010001111121112211212122222212221121112121221222111212111222212112112122122112111111111111111111111", "positions_angstrom": [[5.747, 2.725, 7.471], [1.735, 3.892, 5.502], [0.318, 4.396, 7.648], [6.402, 2.924, 8.902], [6.294, 5.914, 7.331], [4.889, 3.511, 11.422], [1.744, 6.243, 8.908], [0.259, 4.372, 6.021], [9.318, 0.576, 5.24], [8.443, 8.321, 10.226], [5.131, 6.697, 5.235], [1.306, 2.859, 14.553], [0.615, 5.08, 9.131], [1.366, 5.554, 12.343], [8.843, 1.992, 5.9], [10.344, 5.91, 5.618], [7.461, 5.685, 8.433], [9.013, 8.357, 5.88], [1.593, 8.544, 7.604], [6.854, 7.975, 10.331], [6.5, 4.325, 5.28], [5.835, 8.905, 9.46], [1.304, 2.942, 12.872], [5.953, 2.95, 5.882], [1.777, 7.865, 9.065], [5.857, 4.613, 12.101], [3.918, 0.04, 8.467], [9.867, 5.907, 9.888], [8.651, 5.613, 15.144], [4.35, 8.977, 8.793], [9.634, 3.344, 5.411], [9.035, 6.769, 6.082], [1.346, 0.962, 8.273], [0.291, 6.403, 13.217], [7.178, 5.377, 14.49], [6.416, 5.857, 5.701], [4.453, 6.333, 15.613], [2.049, 9.017, 6.122], [7.136, 1.583, 9.388], [10.226, 0.905, 8.304], [6.915, 6.423, 9.784], [4.352, 7.884, 7.574], [3.193, 3.701, 6.23], [0.541, 8.295, 10.004], [9.783, 7.45, 10.538], [0.735, 9.336, 5.264], [3.161, 8.381, 9.745], [5.197, 2.05, 12.06], [9.304, 1.963, 7.47], [8.361, 1.502, 10.482], [8.743, 6.346, 7.655], [9.842, 10.011, 7.577], [9.845, 7.207, 12.133], [4.4, 3.028, 5.317], [7.741, 0.549, 11.661], [3.531, 5.275, 6.711], [5.186, 3.416, 9.841], [8.871, 7.082, 15.749], [7.236, 1.981, 5.565], [2.794, 10.474, 6.229], [9.833, 9.723, 5.977], [7.792, 6.409, 5.127], [1.758, 4.071, 11.788], [8.638, 2.97, 11.036], [3.943, 6.858, 6.337], [9.698, 0.88, 9.821], [7.516, 4.09, 8.75], [0.855, 7.298, 14.376], [2.828, 7.73, 5.524], [3.059, 2.506, 7.352], [2.815, 0.906, 7.582], [6.322, 7.99, 11.863], [9.127, 1.004, 19.685], [2.009, 7.078, 16.794], [0.206, 3.632, 18.156], [9.074, 0.506, 16.729], [0.264, 6.193, 23.392], [10.23, 8.836, 18.009], [9.01, 4.794, 18.422], [0.274, 2.275, 19.603], [2.015, 8.858, 22.287], [7.263, 6.194, 23.392], [1.991, 3.127, 20.213], [9.026, 3.494, 20.163], [7.265, 7.446, 21.808], [5.761, 2.206, 15.849], [9.013, 8.857, 22.29], [5.641, 3.283, 20.14], [7.262, 4.722, 22.004], [5.51, 3.606, 22.294], [0.263, 9.972, 22.004], [9.012, 5.046, 23.819], [7.265, 0.942, 23.398], [7.261, 2.196, 21.816], [9.019, 6.171, 19.994], [0.264, 0.941, 23.398], [5.518, 10.294, 23.819], [2.013, 5.044, 23.821], [0.243, 7.749, 16.36], [3.473, 3.31, 17.447], [7.266, 9.975, 22.0], [5.588, 6.227, 20.068], [7.219, 7.186, 19.738], [1.224, 9.487, 15.831], [5.508, 2.238, 23.77], [7.069, 8.663, 18.103], [2.012, 7.486, 23.759], [0.058, 7.529, 19.622], [5.513, 7.489, 23.762], [3.762, 6.194, 23.39], [4.088, 1.657, 16.511], [3.76, 4.721, 22.002], [9.011, 10.293, 23.822], [9.015, 2.236, 23.77], [0.564, 0.736, 16.39], [8.913, 8.732, 20.144], [5.216, 9.875, 18.466], [2.011, 2.234, 23.772], [8.616, 10.018, 18.486], [5.511, 5.048, 23.816], [3.799, 3.161, 19.406], [4.466, 10.14, 16.521], [4.455, 7.964, 17.905], [2.011, 3.604, 22.296], [0.263, 7.445, 21.806], [3.764, 7.446, 21.806], [2.016, 10.292, 23.817], [5.383, 8.85, 20.18], [9.016, 7.487, 23.764], [7.717, 3.185, 18.021], [1.979, 8.061, 20.008], [0.263, 2.194, 21.814], [3.221, 5.258, 19.132], [4.234, 1.204, 18.613], [9.011, 3.606, 22.295], [3.852, 7.051, 19.676], [3.76, 2.195, 21.814], [5.516, 8.858, 22.287], [0.01, 6.266, 17.96], [3.766, 0.941, 23.397], [3.768, 9.974, 22.003], [7.389, 5.969, 18.065], [7.363, 2.254, 19.704], [0.263, 4.721, 22.004], [6.652, 1.372, 12.785], [2.315, 1.705, 15.296], [8.963, 4.474, 16.213], [-0.107, 2.185, 15.06], [1.137, 3.995, 10.254], [1.085, 1.058, 18.218], [6.827, 0.601, 18.676], [1.918, 4.92, 17.246], [6.304, 7.102, 16.602], [4.115, 8.282, 13.464], [5.136, 6.154, 13.676], [6.492, 7.932, 14.528], [8.033, 4.383, 12.442], [3.378, 4.014, 11.687], [9.646, 5.337, 13.81], [7.561, 2.577, 13.642], [3.321, 8.371, 15.699], [6.005, 10.57, 13.728], [5.744, 8.912, 13.326], [7.948, 2.394, 15.969], [1.674, 4.291, 15.126]]}, "run_times": ["melt and quench of 2 cells with the learned potential PET-MAD, 64 runs (165 atoms): 3,140 to 6,475 s each on 4 vCPUs (AMD EPYC, Intel Xeon).", "r²SCAN relaxation in VASP, 128 runs (165 atoms): 1,196 to 7,557 s each on 16 vCPUs (AMD EPYC, Intel Xeon).", "HSE06 single point in VASP, 4 runs (165 atoms): 1,632 to 2,377 s each on 16 vCPUs (AMD EPYC)."]}